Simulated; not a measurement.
{"formula": "SrMoSiO5", "space_group": "C2/c", "property": "magnetic ground state among collinear orders", "method": {"name": "r²SCAN+U (U = 2.7 eV on Mo)", "program": "dft", "known_error": "On oxides and halides with a U in our tests, it told rightly whether a magnet has a net moment or is an antiferromagnet in 158 of 184, missed measured ordered moments by 0.3 μB on average, and gave an order to 10 of 11 that really have none. Its competing phases and elements may have used one too. Put on one zero, their energies agreed within 0.13 meV per atom in nine of ten, but about one magnetic run in fifty ended in another state."}, "notes": ["The moments are spins alone, and a site's is that within a sphere whose radius is about 0.4 of its atom's shortest bond. That holds only a third to three quarters of a 4d or 5d ion's spin.", "A label such as O1 counts that element's sites, in the structure's order.", "The gap in r²SCAN+U may be too narrow, but a U on Mo or W can also open a gap in a crystal that is really a metal."], "caution": "Some of these results are doubtful; see the notes after them.", "values": {"magnetic_order": "antiferromagnetic", "kind_of_order_is_decided_in_this_method": true, "net_moment_μB_per_formula_unit": 0.0, "site_moments_μB": {"Mo": [1.07, -1.07], "O1": [0.07, -0.07]}, "list_of_orders": [{"order": "the ground state's order (spins opposed in none of the Mo–Mo pairs at 3.65 Å and all at 5.67 Å)", "energy_meV_per_magnetic_atom": -3.0}, {"order": "spins opposed in none of the Mo–Mo pairs at 3.65 Å and half at 5.67 Å", "energy_meV_per_magnetic_atom": -1.7}, {"order": "parallel spins", "energy_meV_per_magnetic_atom": 0}, {"order": "spins opposed in half of the Mo–Mo pairs at 3.65 Å and all at 5.67 Å", "energy_meV_per_magnetic_atom": 44}, {"order": "spins opposed in all of the Mo–Mo pairs at 3.65 Å and all at 5.67 Å", "energy_meV_per_magnetic_atom": 101}]}, "structure": {"cell": {"a": 6.795, "b": 9.088, "c": 7.295, "beta": 114.25}, "sites": [["Sr", "4e", 0, 0.3338, 0.25], ["Mo", "4a", 0, 0, 0], ["Si", "4e", 0, 0.6852, 0.25], ["O", "4e", 0, 0.0629, 0.25], ["O", "8f", 0.0975, 0.2145, 0.6197], ["O", "8f", 0.1838, 0.4258, 0.9045]], "relaxed_in": "r²SCAN+U (U = 2.7 eV on Mo)", "starting_structure": "a calculated one from the Alexandria database"}, "ground_state": {"method": "r²SCAN+U", "program": "dft", "energy_above_hull_meV_per_atom": 2}, "notes_on_the_results": {"notes": ["By their coarse meshes of k-points, the list's energies can be several meV off.", "Spins are parallel out to 3.65 Å, and opposed in all of the Mo–Mo pairs at 5.67 Å and in all at 5.94 Å. The spins form alternating (010) layers, 4.5 Å apart. The pairs that O bridges at over 140° are Mo–O–Mo at 3.65 Å (145°), all parallel.", "This is the lowest state found from ten collinear starts. The list's distances and energies, per Mo, are from rougher runs with fewer k-points, on the structure relaxed from parallel spins. With the full k-points, and relaxed only where that promised a gain, this state lies 3.0 meV per Mo below parallel spins. Relaxing this order promised next to no gain, so its structure is the one to which the parallel start relaxed. The list leaves out further states, from +46 up.", "The electrons with a U may settle in several states, and this is the lowest that a search found in this cell."]}}